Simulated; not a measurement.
{"material": "amorphous Si₈₂Zr₁₈ oxide", "family": "silicate glasses and oxynitrides", "design": {"base": "Si", "second": "Zr", "second_percent": 18, "third": null, "third_percent": 0, "fourth": null, "fourth_percent": 0, "nitrogen": 0}, "nominal_atomic_percent": {"O": 66.67, "Si": 27.33, "Zr": 6.0}, "method": "One cell of this glass, which learned potentials quenched from the melt and DFT then relaxed. One cell's values scatter about the glass's. Springs kept the hot anions from pairing. So fast a quench leaves more disorder than a real glass has, and the composition may really crystallise or unmix. VASP then calculated the cells in r²SCAN+rVV10 at one k-point, without spin. A cell counts as relaxed if no force is over 0.15 eV/Å. A learned potential proposes how the ions follow a strain or a field, and directions in which it slides are pinned. That can leave one cell's modulus a fifth too high. The moduli are Voigt's averages, an upper bound. Neighbours are counted within 1.32 times the cation's usual distance to its three nearest anions, and their means are over the cations. The mean bond length averages each kind of bond's median. The formation energy is from the elements' crystals and molecules, whose runs had their own cutoff and k-meshes, with no correction. The electrons' responses are plain r²SCAN's. The spectrum is of independent electrons on a finer mesh, with the empty bands raised by HSE06's shift. Tauc's line is fitted where α is 30,000 to 200,000 per cm, and no gap is given where it ends well below the cells' lowest transitions. The index is at 633 nm, from ε∞ in a finite field, with that spectrum's dispersion.", "check_against_measurements": {"summary": "Against measurements on dense films and bulk glasses of oxides and oxynitrides, this method's mean error, and its root-mean-square error in a change, were: density 1% low and 5% (45 cases); Young's modulus 18% low and 21% (29 cases); index 1% high and 3% (34 cases); dielectric constant κ 3% low and 37% (76 cases); Tauc gap 13% low and 23% (31 cases, and 1 with no value). Over amorphous materials of all sorts, they were 1% high and 2% for 50 bond lengths, and 1% high and 13% for 53 coordination numbers. No formation energy or thermal conductivity was compared.", "properties": {"density": {"bar": "met", "least_change_taken_as_resolved": "12%"}, "Young's modulus": {"bar": "missed, with an error in a change of 21% (23% among films), against a bar of 11% and 64% for predicting no change", "least_change_taken_as_resolved": "26%"}, "refractive index": {"bar": "missed, with an error in a change of 4.1% among films, against a bar of 3.5% and 19% for predicting no change", "least_change_taken_as_resolved": "7%"}, "dielectric constant κ": {"bar": "missed, with an error in a change of 37% (45% among films), against a bar of 15% and 90% for predicting no change", "least_change_taken_as_resolved": "57%"}, "Tauc gap": {"bar": "missed, with an error in a change of 23%, against a bar of 9% and 39% for predicting no change", "least_change_taken_as_resolved": "26%"}, "mean bond length": {"bar": "missed, with an error in a change of 2.7% among films, against a bar of 2% and 22% for predicting no change", "least_change_taken_as_resolved": "4%"}, "mean coordination number": {"bar": "missed, with an error in a change of 13% (15% among films), against a bar of 10% and 69% for predicting no change", "least_change_taken_as_resolved": "17%"}}}, "atoms_in_the_cell": {"O": 66, "Si": 27, "Zr": 6}, "density_g_per_cm3": 2.902, "youngs_modulus_gpa": 75.842, "mean_coordination": 4.182, "mean_bond_length_angstrom": 1.712, "formation_energy_ev_per_atom": -3.059, "static_dielectric_constant": 5.864, "refractive_index": 1.612, "tauc_gap_ev": 5.698, "bulk_modulus_gpa": 48.906, "shear_modulus_gpa": 30.543, "electronic_dielectric_constant": 2.558, "hse06_gap_between_levels_at_gamma_ev": 5.642, "failures": [], "structure_from_the_learned_potential": {"cubic_cell_side_angstrom": 11.122, "positions_angstrom": {"O": [[1.0, 5.176, 3.536], [10.767, 4.585, 5.647], [8.163, 2.877, 9.234], [7.18, 0.759, 6.674], [7.394, 7.752, 11.047], [9.709, 1.14, 2.155], [10.009, 8.819, 6.899], [10.124, 3.141, 3.664], [3.041, 3.497, 0.387], [7.977, 0.787, 10.812], [2.909, 5.782, 6.113], [2.795, 9.971, 3.774], [7.417, 9.033, 7.537], [1.636, 8.065, 8.467], [0.356, 9.981, 4.898], [8.891, 9.381, 4.592], [2.916, 1.826, 8.76], [4.613, 3.843, 6.485], [9.728, 0.173, 6.306], [7.663, 2.958, 2.812], [0.937, 7.414, 2.128], [3.876, 7.514, 10.104], [9.215, 7.699, 9.134], [5.44, 6.812, 2.289], [0.594, 9.061, 10.685], [4.426, 1.39, 10.919], [5.39, 4.204, 2.221], [0.635, 10.372, 2.36], [9.097, 10.305, 8.978], [8.901, 7.864, 2.469], [9.649, 6.624, 0.503], [4.488, 8.084, 4.342], [4.999, 5.544, 4.566], [2.522, 5.321, 9.813], [6.992, 9.537, 2.611], [3.537, 1.759, 2.331], [0.25, 2.651, 7.513], [10.576, 0.85, 10.428], [5.461, 9.624, 10.69], [9.594, 4.654, 7.918], [0.979, 5.172, 0.836], [2.759, 8.767, 6.063], [8.378, 1.159, 4.382], [0.931, 10.7, 8.563], [4.628, 8.805, 8.119], [4.886, 5.467, 0.074], [8.021, 5.465, 9.838], [9.006, 2.71, 6.369], [1.252, 2.854, 2.375], [1.805, 1.183, 0.273], [9.696, 5.624, 3.251], [7.012, 7.445, 4.284], [4.832, 10.344, 5.576], [3.124, 5.766, 2.147], [0.717, 3.265, 10.278], [4.662, 5.654, 8.459], [2.961, 9.883, 9.921], [9.425, 3.068, 0.426], [6.833, 3.129, 0.359], [6.904, 4.551, 7.652], [3.08, 3.512, 4.388], [9.196, 9.844, 0.433], [5.178, 0.421, 8.606], [1.689, 1.116, 4.177], [7.68, 5.358, 1.676], [5.161, 3.077, 8.97]], "Si": [[4.313, 9.043, 9.72], [1.791, 4.303, 10.855], [8.534, 1.222, 5.983], [5.494, 6.944, 3.907], [10.06, 9.863, 5.652], [6.915, 3.903, 1.774], [1.344, 10.683, 3.804], [8.964, 2.087, 3.219], [2.424, 2.365, 3.387], [8.917, 8.931, 8.104], [9.31, 11.011, 10.389], [10.693, 4.604, 4.038], [4.646, 5.533, 1.673], [4.021, 5.932, 9.947], [3.198, 1.895, 0.732], [1.488, 9.428, 9.362], [1.51, 5.903, 2.183], [3.809, 4.669, 5.328], [4.427, 1.651, 9.304], [8.576, 6.871, 10.361], [8.139, 2.473, 10.797], [5.339, 4.223, 7.861], [3.736, 9.37, 4.925], [7.913, 8.608, 3.586], [8.181, 4.387, 8.636], [10.265, 3.613, 6.857], [8.969, 6.264, 1.983]], "Zr": [[7.101, 9.527, 0.639], [5.964, 10.417, 7.202], [11.113, 2.069, 1.02], [1.008, 1.545, 9.002], [10.998, 8.873, 1.328], [3.086, 7.402, 7.344]]}}, "structure_relaxed_by_dft": {"cubic_cell_side_angstrom": 11.056, "positions_angstrom": {"O": [[1.013, 5.107, 3.548], [10.69, 4.612, 5.648], [8.087, 2.88, 9.171], [7.251, 0.689, 6.701], [7.32, 7.759, 11.021], [9.62, 1.119, 2.135], [9.984, 8.763, 6.85], [10.068, 3.107, 3.683], [3.01, 3.459, 0.391], [7.898, 0.787, 10.733], [2.878, 5.722, 5.987], [2.843, 9.728, 3.613], [7.363, 8.895, 7.42], [1.717, 7.963, 8.355], [0.375, 9.797, 4.758], [8.812, 9.374, 4.599], [2.922, 1.821, 8.654], [4.544, 3.769, 6.505], [9.815, 0.214, 6.206], [7.612, 2.981, 2.818], [0.874, 7.358, 2.129], [3.87, 7.544, 10.136], [9.146, 7.649, 9.081], [5.314, 6.867, 2.401], [0.597, 8.951, 10.543], [4.423, 1.36, 10.82], [5.33, 4.23, 2.233], [0.664, 10.308, 2.242], [8.98, 10.245, 8.875], [8.833, 7.845, 2.492], [9.587, 6.642, 0.516], [4.434, 7.86, 4.761], [5.046, 5.395, 4.583], [2.472, 5.344, 9.821], [6.894, 9.5, 2.65], [3.554, 1.671, 2.278], [0.274, 2.675, 7.482], [10.501, 0.822, 10.338], [5.445, 9.645, 10.563], [9.535, 4.677, 7.92], [0.907, 5.072, 0.879], [2.67, 8.996, 6.076], [8.296, 1.163, 4.375], [0.871, 10.6, 8.427], [4.628, 8.728, 8.026], [4.857, 5.491, 0.095], [7.924, 5.449, 9.833], [8.961, 2.716, 6.368], [1.244, 2.726, 2.399], [1.796, 1.144, 0.207], [9.645, 5.592, 3.235], [6.972, 7.406, 4.331], [4.889, 10.33, 5.399], [3.07, 5.763, 2.127], [0.698, 3.225, 10.201], [4.591, 5.659, 8.416], [2.936, 9.878, 9.761], [9.359, 3.052, 0.431], [6.761, 3.12, 0.377], [6.844, 4.598, 7.602], [3.096, 3.402, 4.353], [9.121, 9.78, 0.402], [5.166, 0.42, 8.486], [1.795, 0.96, 4.16], [7.595, 5.381, 1.683], [5.159, 3.088, 8.961]], "Si": [[4.29, 9.026, 9.619], [1.755, 4.269, 10.802], [8.556, 1.214, 5.962], [5.461, 6.855, 4.024], [10.055, 9.796, 5.594], [6.848, 3.914, 1.78], [1.397, 10.497, 3.694], [8.896, 2.077, 3.21], [2.456, 2.246, 3.366], [8.851, 8.851, 8.02], [9.221, 10.938, 10.285], [10.626, 4.575, 4.044], [4.602, 5.57, 1.691], [3.965, 5.97, 9.91], [3.189, 1.851, 0.69], [1.482, 9.342, 9.217], [1.462, 5.854, 2.189], [3.796, 4.563, 5.294], [4.429, 1.644, 9.211], [8.485, 6.868, 10.324], [8.063, 2.474, 10.734], [5.288, 4.234, 7.846], [3.732, 9.337, 4.901], [7.842, 8.583, 3.607], [8.107, 4.403, 8.604], [10.206, 3.638, 6.859], [8.903, 6.258, 1.993]], "Zr": [[7.011, 9.55, 0.669], [5.955, 10.331, 7.097], [11.048, 2.023, 0.996], [1.023, 1.505, 8.919], [10.905, 8.793, 1.245], [3.107, 7.417, 7.1]]}}, "run_times": ["melt and quench on the learned potential PET-MAD-S 1.6, 4 runs (99 atoms): 9,309 to 10,165 s each on 4 vCPUs (AMD EPYC).", "r²SCAN+rVV10 relaxation in VASP, 6 runs (99 to 102 atoms): 240 to 443 s each on 16 vCPUs (AMD EPYC, Intel Xeon).", "r²SCAN response to a field in VASP, 4 runs (99 atoms): 1,255 to 1,680 s each on 16 vCPUs (AMD EPYC, Intel Xeon).", "r²SCAN response to a field in VASP (again, by damped steps, as the Born charges had missed their sum rule), 3 runs (99 atoms): 1,041 to 1,301 s each on 16 vCPUs (Intel Xeon).", "r²SCAN+rVV10 force constants in VASP, 4 runs (99 atoms): 259 to 692 s each on 16 vCPUs (AMD EPYC, Intel Xeon).", "r²SCAN+rVV10 elastic constants in VASP, 6 runs (99 to 102 atoms): 603 to 1,055 s each on 16 vCPUs (AMD EPYC, Intel Xeon).", "HSE06 levels in VASP, 4 runs (99 atoms): 132 to 212 s each on 16 vCPUs (AMD EPYC, Intel Xeon).", "r²SCAN optical spectrum in VASP, 4 runs (99 atoms): 430 to 635 s each on 16 vCPUs (Intel Xeon).", "melt and quench on the learned potential PET-MAD-S 1.6 (with VASP's single points, to correct its pressure), 2 runs (99 to 102 atoms): 5,628 to 7,734 s each on 4 vCPUs (AMD EPYC)."]}